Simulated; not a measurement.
{"formula": "BaSn3S4", "space_group": "Pm", "property": "orbital make-up of the electronic states", "method": {"name": "r²SCAN+rVV10, with Löwdin's projections of the states", "program": "our DFT code", "known_error": "In our tests on 61 crystals, our DFT code and VASP agreed within 0.05 eV on a centre and 1 point on a share nine times in ten, but another choice of orbitals often changes a share by 10 to 60% of itself, and typically moves a centre by 0.1 eV, or by 0.3 for an early metal's d and 0.7 for a metal's p."}, "notes": ["Our DFT code projects the states on free atoms' orbitals, made orthogonal by Löwdin's method, and our own script averages over energy, so counts and shares are approximate.", "A shell's centre is the mean energy of the middle 80% of its filled states, over all its element's atoms, and its marks are the means around their 10% and 90% points. Its count includes its share of the bonds, so a formally empty shell has one too.", "Energies are from the valence-band top, and states are counted down to −17 eV. A shell may have gaps between its marks, so its centre is a mean and needn't be a level. Weight in a distant band can pull a mark far out, and the centre too.", "The shares of the highest filled and the lowest empty state are means over any states that are degenerate with them. Those within 0.3 eV can differ, since a flatter band nearby can outweigh that state.", "The rest of the states lies in shells that aren't named, such as most elements' outer s, or in no orbital, as between the atoms. Most metals' empty p shells aren't projected on, so their neighbours' counts and shares take in part of that weight.", "The empty d shell of Ba is projected on for the shares, and not for the counts.", "The d shell of Ba is wide enough to take in part of the neighbours' states, so its weight in the filled states can be too high.", "These states are calculated without spin–orbit coupling, which would split Ba 5p and Sn 5p."], "caution": "The crystal's structure or ground state is in some doubt; see the notes after the results.", "values": {"filled_shells": {"Ba 5p": {"electrons_per_atom": 6.0, "centre_eV": -12.92, "lower_mark_eV": -13.8, "upper_mark_eV": -11.8}, "Sn 5s": {"electrons_per_atom": 1.7, "centre_eV": -5.95, "lower_mark_eV": -10.1, "upper_mark_eV": -1.1}, "Sn 5p": {"electrons_per_atom": 1.9, "centre_eV": null, "lower_mark_eV": null, "upper_mark_eV": -1.3}, "S 3p": {"electrons_per_atom": 4.8, "centre_eV": -2.97, "lower_mark_eV": -6.0, "upper_mark_eV": -1.3}}, "shares_within_0.3_eV_of_the_valence_band_top_percent": {"S 3p": 49, "Sn 5s": 33, "Sn 5p": 12, "Ba 5d": 2, "the rest": 4}, "shares_within_0.3_eV_of_the_conduction_band_bottom_percent": {"Sn 5p": 57, "S 3p": 12, "Sn 5s": 10, "Ba 5d": 4, "the rest": 17}, "shares_of_the_highest_filled_state_percent": {"S 3p": 51, "Sn 5s": 34, "Sn 5p": 9, "Ba 5d": 2, "the rest": 4}, "shares_of_the_lowest_empty_state_percent": {"Sn 5p": 61, "Sn 5s": 11, "S 3p": 9, "Ba 5d": 2, "the rest": 17}}, "structure": {"cell": {"a": 4.485, "b": 4.088, "c": 11.506, "beta": 91.36}, "sites": [["Ba", "1a", 0, 0, 0], ["Sn", "1a", 0.2114, 0, 0.5109], ["Sn", "1b", 0.5421, 0.5, 0.7192], ["Sn", "1b", 0.7378, 0.5, 0.2432], ["S", "1a", 0.3734, 0, 0.2508], ["S", "1a", 0.92, 0, 0.7242], ["S", "1b", 0.4952, 0.5, 0.9392], ["S", "1b", 0.8496, 0.5, 0.4585]], "relaxed_in": "r²SCAN+rVV10", "starting_structure": "a calculated one from the Materials Project"}, "ground_state": {"method": "r²SCAN+rVV10", "program": "our DFT code", "energy_above_hull_meV_per_atom": 43, "magnetic_order": "none"}, "notes_on_the_results": {"notes": ["Part of Sn 5p lies far down, among the s bands, which pull its lower mark down to −12.9 eV, and can pull its centre too, which comes out at −4.41 eV, so neither is given as a value.", "The highest energy at which Ba 5p holds most of the states is −12.37 eV, with no empty range between that and the next filled states.", "The remaining notes are on the crystal's structure and ground state.", "At its size, the gap in r²SCAN+rVV10 is typically 20 to 40% too narrow, by our tests, and can be under half the real one."]}, "run_times": {"this_property": ["Our DFT code, r²SCAN+rVV10 single point with density of states, 2 runs (8 atoms, 108 k-points, 910-point k-mesh for the density of states): 33 to 34 s each on 16 vCPUs (AMD EPYC).", "Of these, the runs added for the analysis of the shells (methods run: r²SCAN+rVV10) used 8.8 vCPU-minutes.", "Of these, the runs added for the analysis of the band edges (methods run: r²SCAN+rVV10) used 9.1 vCPU-minutes.", "A calculation may also rest on runs that weren't added for it."]}}